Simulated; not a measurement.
{"material": "amorphous SiO₂/largely crystalline HfO₂ with an oxide layer of 50% Bi and 50% Zr", "family": "dipole layers between amorphous silica and largely crystalline hafnia", "design": {"dopant": "Bi", "codopant": "Zr", "share": 50}, "added_cations_1e14_per_cm2": {"Bi": 3.63, "Zr": 3.63}, "method": "Learned potentials made this structure. NEP89 quenched the two films, and PET-MAD relaxed them, and then, with every mass set to 25 u, melted the middle of the stack at 5000 K, held it at 3200 K for 4.5 ps, cooled it to 1400 K in 9 ps and then to 100 K, and relaxed it. r²SCAN at 500 eV (PAW, Γ point, dipole correction) then relaxed it for up to 12 steps, towards 0.12 eV/Å. Atoms tagged 0 stayed where the potentials put them, and those tagged 2 moved as one body. The undoped stacks' and crystalline oxides' values were calculated beforehand in the DFT code, with the same PAW files. A threshold shift is the vacuum step of a blank, which is the same stack with a layer of HfO₂, less this stack's.", "check_against_measurements": "This method missed its check: for six elements, differences between mean shifts were 0.32 V off, where 0.25 was allowed and predicting no change gives 0.44. That supports a large change's direction, and not its size. The other quantities are unchecked. No measured shift was compared for Bi. No measured shift was compared for Zr.", "limits": "There is no silicon channel, gate metal or fixed charge, and the layer was put at the interface by hand. The potentials have no explicit long-range electrostatics. PET-MAD's energies favour large dipoles more than r²SCAN's do, so it probably exaggerates differences between layers. The slab's free faces can set its gap. The melt's height is fixed by an assumed volume for each oxide, which the added thickness mostly repeats.", "note": "This is one small glass. Its step scatters from glass to glass by 0.6 to 1.2 V, depending on the layer, so only the mean of many is a prediction. A state's shares are as the DFT code divides it among the atoms, and another division would give other shares.", "zero_of_the_shifts": "The blank only adds HfO₂ to HfO₂, which should shift nothing, yet its vacuum step lies 0.26 ± 0.05 V from that of the stack with no layer, for an unknown cause. So the zero of these shifts is unsure by about that much, and those from the blank were mostly more negative than the measured ones.", "threshold_shift_of_all_cells_V": {"mean": -0.333, "standard_error": 0.068, "cells": 127, "mean_from_the_stack_with_no_layer": -0.069}, "r2SCAN": {"vacuum_step_hafnia_less_silica_eV": -0.004, "slab_gap_eV": 3.449, "highest_filled_state_shares": {"Si": 0.01, "O": 0.9, "Hf": 0.03, "Bi": 0.06, "Zr": 0.01}, "lowest_empty_state_shares": {"Si": 0.3, "O": 0.59, "Hf": 0.01, "Bi": 0.1, "Zr": 0.01}, "threshold_shift_V": -1.476, "largest_force_left_eV_per_angstrom": 0.097, "dopants": {"Bi": {"effective_coordination_number": 3.62, "oxygen_bond_angstrom": 2.214, "share_of_its_oxygens_on_Si": 0.43, "share_of_its_oxygens_on_Hf": 0.43}, "Zr": {"effective_coordination_number": 5.47, "oxygen_bond_angstrom": 2.102, "share_of_its_oxygens_on_Si": 0.35, "share_of_its_oxygens_on_Hf": 0.55}}, "Si_O_Si_bridges": 42, "oxygens_on_one_Si": 11, "O_O_bonds": 0}, "structure_from_the_learned_potentials": {"cell_angstrom": [10.5, 10.5, 29.0], "elements": "Si O Si O O O O O O Si O O Si O O O Si O O O Si O O O Si O O O O O Si O Si Si Si Si Si Si O O O O O Si Si O O O Si O O Si O Si Si O O Si O Si O O O O Si O O O O O Si O O Hf O O O O O O O O Hf Hf O Hf O O Hf O O O O O O O O O Hf Hf Hf Hf Hf Hf Hf O Hf O O O O O Hf Hf Hf Hf O O O Hf O O O Hf O O O Hf O O O O O Hf Hf O O O O Hf O Hf O O O Bi O O Zr O O O O O O Bi Zr O O O Bi Zr Bi Zr O O", "tags": "0010100110000100011111110000010100001110001101101101011001100100011011102112212211121121212121122212121112211112112122112222112222121221121212211111111111111111111111", "positions_angstrom": [[4.132, 8.754, 5.715], [2.688, 8.373, 5.013], [0.561, 8.887, 12.145], [7.721, 10.191, 6.076], [1.157, 9.131, 13.634], [3.812, 10.216, 6.323], [1.936, 1.716, 5.833], [3.186, 1.846, 11.029], [1.67, 9.436, 11.053], [5.612, 3.394, 6.427], [0.353, 2.418, 7.923], [10.269, 0.332, 6.429], [8.254, 7.881, 8.25], [9.338, 2.894, 10.134], [8.756, 3.938, 7.685], [3.432, 5.638, 8.133], [9.342, 2.672, 8.517], [2.086, 9.35, 16.09], [1.181, 4.8, 12.137], [5.284, 2.136, 10.064], [3.219, 9.057, 10.736], [7.358, 4.278, 9.623], [0.212, 5.814, 14.51], [1.395, 6.121, 9.705], [0.407, 1.832, 6.385], [3.043, 1.366, 8.103], [9.001, 9.326, 8.233], [4.945, 4.82, 6.004], [0.233, 7.231, 5.335], [9.553, 9.435, 12.002], [9.237, 6.753, 5.773], [3.374, 7.786, 9.764], [8.638, 3.799, 6.059], [2.546, 6.866, 8.758], [3.883, 5.871, 6.578], [1.753, 7.31, 5.86], [0.581, 5.877, 11.093], [4.698, 1.925, 11.737], [3.956, 10.206, 9.82], [9.83, 2.774, 5.558], [2.514, 5.866, 5.683], [5.71, 3.415, 8.031], [1.39, 3.401, 14.488], [0.759, 9.5, 15.174], [7.04, 8.724, 5.857], [5.209, 4.644, 10.751], [8.012, 1.36, 16.367], [8.46, 1.379, 8.039], [5.868, 3.733, 9.574], [0.434, 7.288, 11.863], [4.424, 7.41, 6.603], [8.5, 4.164, 10.758], [5.634, 8.903, 5.053], [5.925, 4.496, 12.277], [1.336, 4.903, 13.789], [9.16, 6.843, 7.396], [8.917, 5.226, 5.345], [3.701, 1.253, 9.576], [7.943, 7.489, 9.761], [3.354, 1.25, 6.534], [6.888, 8.104, 7.379], [9.523, 5.394, 10.86], [7.098, 3.296, 5.762], [4.581, 2.198, 6.023], [8.854, 0.055, 7.189], [4.246, 10.184, 14.446], [5.087, 3.125, 12.718], [1.863, 7.658, 7.48], [7.529, 4.04, 12.083], [5.799, 5.699, 13.278], [4.982, 9.685, 13.13], [8.114, 7.74, 5.11], [9.214, 1.522, 23.933], [6.486, 1.704, 17.816], [8.083, 5.036, 20.228], [6.405, 1.52, 23.983], [9.215, 5.025, 23.93], [8.075, 8.482, 20.259], [1.475, 3.271, 22.171], [3.97, 8.521, 23.934], [2.828, 8.556, 20.335], [2.866, 5.187, 20.282], [1.473, 8.568, 18.743], [0.009, 10.269, 23.559], [0.051, 10.119, 18.132], [4.27, 3.295, 19.803], [3.965, 1.527, 23.929], [4.578, 7.587, 15.606], [7.842, 1.522, 22.46], [5.366, 1.518, 19.622], [4.006, 6.77, 21.974], [2.497, 1.559, 16.596], [9.221, 8.523, 23.933], [7.863, 3.237, 18.324], [0.103, 8.532, 20.18], [3.962, 5.025, 23.934], [6.404, 5.02, 23.984], [4.0, 3.278, 21.974], [6.811, 5.077, 18.465], [5.259, 6.771, 23.559], [6.808, 8.453, 18.533], [2.594, 5.022, 22.458], [9.327, 3.134, 19.753], [9.49, 6.707, 19.834], [4.29, 6.823, 19.862], [6.725, 3.272, 22.17], [0.012, 6.771, 23.555], [0.078, 4.847, 19.808], [8.16, 1.516, 20.389], [0.158, 1.466, 20.064], [8.262, 7.028, 14.126], [9.251, 3.27, 21.976], [1.69, 5.196, 18.606], [1.602, 1.495, 18.603], [7.842, 5.022, 22.459], [4.26, 10.277, 19.862], [9.254, 10.27, 21.975], [1.155, 5.022, 23.981], [7.895, 10.324, 18.44], [9.358, 10.317, 19.918], [1.155, 1.52, 23.987], [6.411, 8.523, 23.985], [6.728, 10.27, 22.167], [5.254, 3.272, 23.557], [5.631, 6.803, 18.292], [5.398, 8.583, 20.102], [6.73, 6.773, 22.173], [5.262, 10.27, 23.558], [1.478, 10.272, 22.171], [4.005, 10.268, 21.976], [2.868, 6.973, 18.359], [9.255, 6.773, 21.973], [2.573, 3.277, 18.686], [2.597, 8.523, 22.46], [2.591, 1.522, 22.46], [2.898, 1.433, 20.332], [5.395, 5.026, 20.046], [1.481, 6.773, 22.165], [0.398, 6.874, 18.242], [0.005, 3.27, 23.56], [0.022, 2.626, 17.892], [7.846, 8.522, 22.461], [1.162, 8.52, 23.982], [2.466, 4.894, 16.724], [8.216, 6.806, 18.286], [9.805, 2.93, 15.937], [5.321, 0.566, 12.253], [7.508, 8.555, 16.434], [9.175, 6.534, 15.912], [5.168, 1.529, 16.346], [10.38, 0.343, 15.336], [6.301, 8.781, 13.366], [5.323, 9.957, 17.927], [2.791, 10.236, 18.403], [7.112, 5.715, 16.195], [8.058, 7.901, 11.971], [3.929, 10.451, 16.423], [2.837, 5.522, 14.022], [9.668, 4.845, 16.767], [4.006, 8.845, 12.11], [2.618, 6.878, 15.677], [8.888, 10.067, 16.612], [3.318, 3.278, 15.63], [6.323, 6.978, 14.871], [5.393, 3.555, 18.018], [10.192, 8.408, 15.822]]}, "structure_after_r2SCAN": {"cell_angstrom": [10.5, 10.5, 29.0], "elements": "Si O Si O O O O O O Si O O Si O O O Si O O O Si O O O Si O O O O O Si O Si Si Si Si Si Si O O O O O Si Si O O O Si O O Si O Si Si O O Si O Si O O O O Si O O O O O Si O O Hf O O O O O O O O Hf Hf O Hf O O Hf O O O O O O O O O Hf Hf Hf Hf Hf Hf Hf O Hf O O O O O Hf Hf Hf Hf O O O Hf O O O Hf O O O Hf O O O O O Hf Hf O O O O Hf O Hf O O O Bi O O Zr O O O O O O Bi Zr O O O Bi Zr Bi Zr O O", "tags": "0010100110000100011111110000010100001110001101101101011001100100011011102112212211121121212121122212121112211112112122112222112222121221121212211111111111111111111111", "positions_angstrom": [[4.132, 8.754, 5.715], [2.688, 8.373, 5.013], [0.795, 8.907, 12.028], [7.721, 10.191, 6.076], [1.522, 9.06, 13.469], [3.812, 10.216, 6.323], [1.936, 1.716, 5.833], [3.287, 1.7, 11.035], [1.902, 9.407, 10.922], [5.612, 3.394, 6.427], [0.353, 2.418, 7.923], [10.269, 0.332, 6.429], [8.254, 7.881, 8.25], [9.32, 2.916, 10.12], [8.756, 3.938, 7.685], [3.432, 5.638, 8.133], [9.342, 2.672, 8.517], [2.282, 9.22, 15.982], [1.228, 4.732, 11.92], [5.332, 2.17, 10.032], [3.445, 9.025, 10.605], [7.358, 4.362, 9.589], [0.492, 5.767, 14.292], [1.36, 6.146, 9.618], [0.407, 1.832, 6.385], [3.043, 1.366, 8.103], [9.001, 9.326, 8.233], [4.945, 4.82, 6.004], [0.233, 7.231, 5.335], [9.842, 9.57, 11.962], [9.237, 6.753, 5.773], [3.505, 7.723, 9.682], [8.638, 3.799, 6.059], [2.546, 6.866, 8.758], [3.883, 5.871, 6.578], [1.753, 7.31, 5.86], [0.578, 5.884, 11.011], [4.812, 1.89, 11.695], [4.15, 10.174, 9.663], [9.83, 2.774, 5.558], [2.514, 5.866, 5.683], [5.71, 3.415, 8.031], [1.64, 3.332, 14.228], [1.03, 9.458, 14.972], [7.04, 8.724, 5.857], [5.211, 4.66, 10.746], [8.24, 1.314, 15.955], [8.46, 1.379, 8.039], [5.882, 3.777, 9.563], [0.498, 7.315, 11.757], [4.424, 7.41, 6.603], [8.491, 4.198, 10.729], [5.634, 8.903, 5.053], [5.944, 4.51, 12.264], [1.565, 4.825, 13.534], [9.16, 6.843, 7.396], [8.917, 5.226, 5.345], [3.785, 1.214, 9.541], [7.961, 7.467, 9.744], [3.354, 1.25, 6.534], [6.888, 8.104, 7.379], [9.512, 5.429, 10.832], [7.098, 3.296, 5.762], [4.581, 2.198, 6.023], [8.854, 0.055, 7.189], [4.302, 10.194, 14.154], [5.126, 3.105, 12.687], [1.863, 7.658, 7.48], [7.528, 3.999, 12.034], [5.909, 5.718, 13.258], [5.204, 9.679, 12.955], [8.114, 7.74, 5.11], [9.55, 1.516, 23.542], [6.779, 1.705, 17.458], [8.409, 5.034, 19.827], [6.74, 1.513, 23.592], [9.55, 5.018, 23.539], [8.413, 8.477, 19.886], [1.81, 3.264, 21.78], [4.306, 8.514, 23.543], [3.159, 8.539, 19.931], [3.181, 5.158, 19.878], [1.8, 8.556, 18.311], [0.345, 10.262, 23.168], [0.334, 10.126, 17.77], [4.557, 3.286, 19.42], [4.301, 1.52, 23.538], [4.814, 7.692, 15.374], [8.178, 1.515, 22.069], [5.679, 1.514, 19.24], [4.342, 6.763, 21.583], [2.746, 1.469, 16.232], [9.556, 8.516, 23.542], [8.16, 3.215, 17.937], [0.439, 8.501, 19.758], [4.298, 5.018, 23.543], [6.74, 5.014, 23.593], [4.335, 3.271, 21.583], [7.112, 5.05, 18.102], [5.595, 6.764, 23.168], [7.106, 8.448, 18.225], [2.929, 5.016, 22.067], [9.638, 3.124, 19.37], [9.827, 6.704, 19.446], [4.593, 6.81, 19.484], [7.061, 3.265, 21.779], [0.347, 6.765, 23.164], [0.4, 4.84, 19.406], [8.478, 1.508, 19.982], [0.482, 1.469, 19.715], [8.507, 6.968, 13.892], [9.587, 3.263, 21.585], [1.999, 5.189, 18.207], [1.897, 1.477, 18.25], [8.177, 5.015, 22.068], [4.584, 10.261, 19.515], [9.59, 10.263, 21.584], [1.491, 5.015, 23.59], [8.188, 10.31, 18.069], [9.681, 10.311, 19.534], [1.49, 1.514, 23.596], [6.747, 8.516, 23.594], [7.064, 10.264, 21.776], [5.59, 3.265, 23.166], [5.953, 6.796, 17.939], [5.725, 8.56, 19.776], [7.066, 6.766, 21.782], [5.598, 10.263, 23.167], [1.814, 10.265, 21.78], [4.34, 10.261, 21.585], [3.174, 6.952, 17.968], [9.59, 6.766, 21.582], [2.878, 3.264, 18.243], [2.933, 8.516, 22.068], [2.926, 1.515, 22.069], [3.233, 1.464, 19.949], [5.7, 5.005, 19.668], [1.816, 6.766, 21.774], [0.701, 6.86, 17.784], [0.341, 3.263, 23.169], [0.286, 2.534, 17.502], [8.182, 8.515, 22.07], [1.497, 8.513, 23.591], [2.792, 4.915, 16.33], [8.563, 6.835, 17.895], [10.075, 2.888, 15.567], [5.573, 0.56, 12.097], [7.689, 8.539, 16.085], [9.493, 6.461, 15.71], [5.398, 1.47, 16.037], [10.698, 0.333, 15.06], [6.54, 8.845, 13.293], [5.612, 9.898, 17.606], [3.097, 10.252, 18.089], [7.432, 5.65, 15.951], [8.302, 8.029, 11.934], [4.191, 10.375, 16.151], [3.066, 5.454, 13.617], [10.013, 4.77, 16.51], [4.316, 8.782, 11.914], [2.894, 6.843, 15.271], [9.116, 10.06, 16.243], [3.613, 3.192, 15.352], [6.608, 7.054, 14.784], [5.683, 3.548, 17.622], [10.376, 8.404, 15.487]]}, "run_times": ["melt and quench of 2 cells with the learned potential PET-MAD, 64 runs (166 atoms): 2,964 to 5,564 s each on 4 vCPUs (AMD EPYC).", "r²SCAN relaxation, 128 runs (166 atoms): 110 to 725 s each on 16 vCPUs (AMD EPYC, Intel Xeon).", "HSE06 single point, 4 runs (166 atoms): 494 to 808 s each on 16 vCPUs (AMD EPYC, Intel Xeon)."]}